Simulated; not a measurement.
{"formula": "Pu2SbI2", "space_group": "P-3m1", "property": "a calculation that gave no result", "of": {"calculation": "relaxation and ground state"}, "method": {"name": "r²SCAN+rVV10", "program": "dft"}, "structure": {"left_out_as_possibly_compressed": true, "relaxed_in": null, "starting_structure": "a calculated one from the Alexandria database"}, "notes_on_the_results": {"notes": ["The electrons settled in another state when the bands were calculated."]}, "run_times": {"relaxation_and_ground_state": ["The learned potential PET-OMat, first guess at the structure, which DFT may not use (5 atoms): 8 s on 4 vCPUs (AMD EPYC).", "r²SCAN+rVV10 single point, 10 runs (5 atoms, spin-polarised): from 22 s (50 k-points) to 6.2 min (72 k-points, light settings) on 4 vCPUs, summing to 21 min.", "r²SCAN+rVV10 single point, 7 runs (spin-polarised, light settings): from 20 s (10 atoms, 128 k-points) to 7.5 min (20 atoms, 64 k-points) on 16 vCPUs, summing to 16 min.", "r²SCAN+rVV10 relaxation, 7 runs (5 atoms, spin-polarised): from 98 s to 11 min (both of those: 243 k-points, 10 steps) on 16 vCPUs (Intel Xeon), summing to 36 min.", "r²SCAN+rVV10 relaxation (5 atoms, 72 k-points, spin-polarised, 6 steps): 3.0 min on 4 vCPUs (Intel Xeon).", "r²SCAN+rVV10 relaxation (20 atoms, 60 k-points, spin-polarised, 10 steps): 78 min on 32 vCPUs (Intel Xeon).", "r²SCAN+rVV10 relaxation, with its SCF unconverged (20 atoms, 60 k-points, spin-polarised): 14 min on 16 vCPUs (Intel Xeon).", "r²SCAN+rVV10 single point with band energies, 5 runs (5 atoms, 605 k-points, bands at 139 k-points, spin-polarised): 32 to 93 s each on 16 vCPUs (Intel Xeon), summing to 4.3 min.", "Together these used 62 vCPU-hours."]}}